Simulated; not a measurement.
{"formula": "YScO2Se", "space_group": "P2_1/m", "property": "Seebeck coefficient against doping and temperature", "of": {"carriers": "holes"}, "method": {"name": "Boltzmann equation at a constant relaxation time, on r²SCAN's bands with spin–orbit coupling", "program": "The DFT code and BoltzTraP2 26.3.1", "known_error": "In our only tests with gaps over 1 eV in r²SCAN, on three oxides and TiCoSb, whose gaps reach 2.2 eV, it fell short of all 14 measured coefficients, typically by a third."}, "notes": ["BoltzTraP2 interpolated the bands from 496 k-points that symmetry leaves distinct, and misses further points near the edges by about 2 meV.", "Each mass is that of one parabolic band with as many holes and the same conductivity or Seebeck coefficient.", "While one sign of carrier conducts, the coefficient depends on how the relaxation time changes with energy, and not on its length. The second set of values has scattering in proportion to the density of states, which in doped crystals missed measurements by more, nearly always falling short, and sometimes had the wrong sign.", "The highest power factor is sought among the dopings of 10¹⁷ to 10²¹ per cm³ that give the coefficient the carriers' own sign, and leave the Fermi level within 0.5 eV of the gap.", "Doping only moves the Fermi level in the static crystal's bands, which is crude at 10²¹ per cm³. Phonon drag and polarons are left out, and whether the crystal can be so doped or so heated isn't calculated.", "The remaining notes are on the crystal's structure and ground state.", "The gap in r²SCAN is typically 20 to 30% too narrow, by our tests."], "caution": "Some of these results are doubtful; see the notes after them.", "values": {"net_doping_per_cm3": [1e+18, 1e+19, 1e+20, 1e+21], "seebeck_coefficient_microvolt_per_K": {"300 K": [555, 358, 175, 43], "600 K": [645, 447, 253, 80], "900 K": [691, 493, 296, 113]}, "seebeck_coefficient_with_scattering_by_density_of_states_microvolt_per_K": {"300 K": [494, 298, 124, 40], "600 K": [594, 396, 207, 63], "900 K": [648, 450, 256, 83]}, "seebeck_coefficient_by_axis_microvolt_per_K": {"best conducting": {"300 K": [557, 360, 177, 46], "600 K": [649, 451, 257, 84], "900 K": [695, 497, 300, 116]}, "second": {"300 K": [544, 347, 162, 25], "600 K": [623, 425, 230, 51], "900 K": [664, 465, 268, 87]}, "third": {"300 K": [554, 357, 169, 12], "600 K": [623, 424, 228, 46], "900 K": [668, 470, 274, 105]}}, "conductivity_over_relaxation_time_1e18_per_ohm_m_s": {"300 K": [0.036, 0.36, 3.5, 28], "600 K": [0.032, 0.32, 3.1, 26], "900 K": [0.029, 0.29, 2.8, 24]}, "conductivity_over_relaxation_time_by_axis_1e18_per_ohm_m_s": {"best conducting": {"300 K": [0.09, 0.9, 8.7, 73], "600 K": [0.081, 0.81, 8.0, 69], "900 K": [0.075, 0.75, 7.4, 65]}, "second": {"300 K": [0.015, 0.15, 1.4, 7.9], "600 K": [0.012, 0.11, 1.1, 7.0], "900 K": [0.0092, 0.092, 0.88, 6.2]}, "third": {"300 K": [0.0032, 0.032, 0.31, 1.7], "600 K": [0.0026, 0.026, 0.25, 1.5], "900 K": [0.0021, 0.021, 0.2, 1.4]}}, "fermi_level_below_the_valence_band_top_eV": {"300 K": [-0.1, -0.04, 0.03, 0.19], "600 K": [-0.26, -0.14, -0.01, 0.19], "900 K": [-0.44, -0.26, -0.08, 0.17]}, "conductivity_mass_in_electron_masses": {"300 K": [0.78, 0.79, 0.82, 1.0], "600 K": [0.88, 0.89, 0.91, 1.1], "900 K": [0.98, 0.98, 1.0, 1.2]}, "seebeck_mass_in_electron_masses": {"300 K": [1.6, 1.6, 1.7, 1.4], "600 K": [1.6, 1.6, 1.6, 1.4], "900 K": [1.5, 1.5, 1.5, 1.4]}, "highest_power_factor_over_relaxation_time_1e10_W_per_m_K2_s": {"300 K": 11, "600 K": 25, "900 K": 36}, "doping_at_that_power_factor_per_cm3": {"300 K": 2e+20, "600 K": 3e+20, "900 K": 5e+20}, "seebeck_coefficient_at_that_power_factor_microvolt_per_K": {"300 K": 131, "600 K": 162, "900 K": 170}, "gap_of_these_bands_eV": 2.67}, "structure": {"cell": {"a": 6.378, "b": 3.935, "c": 7.322, "beta": 110.66}, "sites": [["Y", "2e", 0.1879, 0.25, 0.4343], ["Sc", "2e", 0.1562, 0.25, 0.9269], ["O", "2e", 0.9691, 0.25, 0.1038], ["O", "2e", 0.9861, 0.25, 0.6333], ["Se", "2e", 0.5328, 0.25, 0.2551]], "relaxed_in": "r²SCAN", "starting_structure": "a calculated one from the Alexandria database"}, "ground_state": {"method": "r²SCAN", "program": "dft", "energy_above_hull_meV_per_atom": 5, "magnetic_order": "none"}, "notes_on_the_results": {"notes": ["The bands have a gap of 2.67 eV, against a gap of 2.70 eV without spin–orbit coupling.", "Within 0.3 eV of their top, the valence bands have maxima at Γ (one valley).", "The values without an axis are for grains of all orientations side by side. In so low a symmetry the axes are the conductivity's principal ones, which are found anew at each doping and temperature. It can conduct under 5% as well along the third as it does at best, so the coefficient there is of little use."]}, "run_times": {"this_property": ["r²SCAN+SOC single point with band energies, 3 runs (10 atoms, 54 k-points): from 15 s (bands at 64 k-points) to 34 s (bands at 218 k-points) on 16 vCPUs (AMD EPYC), summing to 79 s.", "BoltzTraP2, band interpolation and Boltzmann transport (10 atoms, 10 bands, 496 irreducible k-points): 7 s on 4 vCPUs (AMD EPYC).", "BoltzTraP2, band interpolation and search for valleys (10 atoms, 10 bands, 496 irreducible k-points): 4 s on 4 vCPUs (AMD EPYC).", "Together these used 22 vCPU-minutes."]}}